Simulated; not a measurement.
{"fragment": "Ti(N(CH3)2)2Cl", "formula": "TiC4H12N2Cl", "face": "Ti₅Si₃(0001)", "about": "Part of a network of reactions for the thermal atomic layer deposition of Ti5Si3 on itself. The slab was cut from the crystal at rev-vdW-DF2's lattice (a = 7.444, c = 5.105 Å), and is 7.7 Å thick, with its lowest 53% of atoms held and Si and Ti outermost. In rev-vdW-DF2 it had the lowest surface energy of 13 endings of 3 low-index faces that aren't polar, each in its smallest cell, at chemical potentials midway between those of the film's equilibria with its two neighbouring solids. It's a magnet in rev-vdW-DF2, with up to 0.3 μB on an atom, and the learned potentials that proposed its structures take no spin. In rev-vdW-DF2's tests of this slab with Cl, CO and an adatom, a finer k-mesh than the energies' moved an energy of adsorption by up to 0.005 eV (0.2%), and more held layers by 0.08 eV (3.8%), where the percentages are of those energies' mean size. The moments lie in the slab's held underside, and the calculated crystal has none. They vary by a few μB a cell with the method and the k-mesh, at little cost in energy. r²SCAN+rVV10 would make the clean slab a stronger magnet, and 10 meV an atom lower than without spin, but that state isn't used.", "method": "Plane-wave PAW DFT. rev-vdW-DF2 made the structures and vibrations, from starts that learned potentials proposed, and r²SCAN+rVV10, optB88-vdW and RPBE are single points on those structures. optB88-vdW is close kin to rev-vdW-DF2, so their agreement shows little, and RPBE has no dispersion, so it binds large fragments too weakly. A star marks what is adsorbed. Each fragment is alone in its cell on a clean face, where a film that grows is crowded and rough. Energies are electronic, with no zero-point energy unless they say so. The slab is Ti54Si36, with its lowest 48 atoms held, in a cell of 1.44 nm² by 25 Å, with a dipole correction. Its k-mesh is 2×2 shifted for structures and 3×3 shifted for energies, which are extrapolated from a Gaussian smearing of 0.2 eV. Each energy had a search for lower electronic states. rev-vdW-DF2's also tested for a magnet, and the other methods have spin only where it found one. Free molecules and solids were relaxed in rev-vdW-DF2 too, in cells and meshes of their own, and each method has one cutoff for them and the slab. Atoms count as bonded within 1.22 times the sum of their covalent radii plus 0.1 Å, and hollows of different stacking aren't told apart. Wavenumbers are with the slab held still, so by the reduced mass the stretch of a bond to one of its atoms is too low, by up to about half where that atom is much the lighter.", "search": "The learned potential PET-MAD relaxed 112 starts, which were made by docking it at random sites. It then tried 96 changes to the lowest. Another learned potential relaxed 144 more starts. DFT relaxed 3 of the proposed structures.", "known_errors": ["Against 9 binding energies of H, O and small molecules on Ru, Rh and Ir, derived from measurements, the mean absolute error was 0.33 eV (29% of the mean size) in rev-vdW-DF2, 0.49 (43%) in r²SCAN+rVV10, 0.33 (29%) in optB88-vdW and 0.29 (25%) in RPBE. In rev-vdW-DF2, all of them were too strong. RPBE's error is mostly that of NH₃ and two alkanes, which it binds too weakly or not at all. In rev-vdW-DF2, 7 differences between them of over 0.2 eV (0.61 on average) were 25% off, and 100% had the right sign. So rev-vdW-DF2 missed our pass mark (0.2 eV and 25%, with differences under 50% off and 85% right in sign). Trends between faces are barely tested. No measured case had a halogen, a precursor or a large ligand, or was on Mo or a compound.", "In all 26 whole reactions that were checked against tabulated enthalpies (of metal halides, carbonyls and RuO₄), all four methods put the way from the gaseous precursor to the film too far uphill, by a mean 1.6 to 1.9 eV a molecule (47% to 57% of the mean size). Their spread doesn't show this error, and how it's shared among the steps is unknown.", "A random 75 early fragments were searched again, about three times as hard and from another seed. In rev-vdW-DF2 that found a state over 0.1 eV lower (3% of a mean formation energy) in 6 of them, by at most 0.8 eV. The larger ones among them had had about 50 to 65 starts on PET-MAD, where later ones have 112."], "first_starts_that_became_something_else_on_PET-MAD": {"Ti(N(CH3)2)2* + Cl*": 9, "Ti(N(CH3)2)Cl* + N(CH3)2*": 1}, "formation_energy_eV": {"reaction": "Ti(solid) + 4 CH4(g) + 2 NH3(g) + HCl(g) → Ti(N(CH3)2)2Cl* + 5.5 H2(g)", "rev-vdW-DF2": -1.92, "r²SCAN+rVV10": -1.77, "optB88-vdW": -2.16, "RPBE": 0.84, "range": "3.00 eV, 179% of their mean size (0.39 eV without RPBE)", "signs": "differ, but only by RPBE's"}, "in_rev-vdW-DF2": {"bonded": "Ti to 3 Si and 4 Ti; N to 1 Ti (×2); Cl to 1 Ti", "bonds_to_the_slab_Å": {"Ti1–Si(s)": [2.68, 2.91, 2.92], "Ti1–Ti(s)": [2.69, 3.0, 3.03, 3.27], "N6–Ti(s)": [2.17], "N15–Ti(s)": [2.16], "Cl20–Ti(s)": [2.48]}, "own_bonds_Å": {"Ti1–N6": 2.12, "C2–N6": 1.48, "N6–C7": 1.48, "Ti1–N15": 2.13, "C11–N15": 1.48, "N15–C16": 1.48, "Ti1–Cl20": 2.45}, "bader_charge_e": -0.39, "bader_charges_e": {"Ti1": 1.49, "C2": 0.28, "N6": -1.17, "C7": 0.28, "C11": 0.28, "N15": -1.17, "C16": 0.29, "Cl20": -0.68}, "work_function_eV": {"clean": 4.54, "with_it": 3.96}, "d_band_centre_of_the_bonded_atoms_when_clean_eV": 1.02, "moment_of_the_cell_μB": {"clean": 2.07, "with_it": 2.26}, "largest_move_of_a_slab_atom_Å": 0.31, "wavenumbers_cm-1": "79 85 86 99 118 134 145 163 173 182 184 214 222 225 251 253 257 279 288 294 365 368 485 485 875 879 995 997 1062 1065 1069 1072 1108 1109 1184 1187 1373 1379 1402 1403 1409 1420 1424 1428 1432 1441 1442 1448 2869 2874 2879 2886 2920 2921 2933 2936 3002 3011 3018 3018", "poses_and_their_eV_above_it_on_the_structures_mesh": [["Ti to 3 Si and 4 Ti; N to 1 Ti (×2); C to 1 Ti; H to 1 Ti; Cl to 1 Ti", 0.0], ["Ti to 3 Si and 4 Ti; N to 1 Ti (×2); Cl to 1 Ti", 0.0]], "structure_Å": "Ti1 0.00 0.00 1.44; C2 -2.62 -0.42 2.95; H3 -2.20 -0.45 3.98; H4 -3.70 -0.17 3.03; H5 -2.53 -1.42 2.51; N6 -1.92 0.59 2.13; C7 -1.98 1.87 2.89; H8 -1.44 1.79 3.85; H9 -1.57 2.70 2.30; H10 -3.04 2.11 3.12; C11 1.46 2.24 2.97; H12 2.39 2.81 3.13; H13 1.07 1.96 3.97; H14 0.73 2.91 2.49; N15 1.72 1.05 2.14; C16 2.71 0.23 2.88; H17 2.32 -0.04 3.87; H18 3.65 0.81 3.02; H19 2.96 -0.68 2.33; Cl20 0.31 -2.22 2.43; Ti(s) 0.02 -0.17 -1.24; Ti(s) 2.16 1.59 0.09; Ti(s) 0.50 -2.91 0.05; Ti(s) -2.59 0.79 0.08; Si(s) 2.18 -1.03 -0.21; Si(s) -1.79 -1.61 -0.19; Si(s) -0.31 2.12 -0.16"}, "doubts": ["Some of these results are doubtful; see the notes after them."], "notes_on_the_results": {"doubts": ["It has no spin in r²SCAN+rVV10, which would make the slab a stronger magnet. Its energy includes rev-vdW-DF2's change with spin less the clean slab's, of -0.04 eV.", "It had the program's warning on its electronic state: unconfirmed state."]}, "run_times": ["a search for a fragment's poses with the learned potential PET-MAD (110 atoms): 966 s on 16 vCPUs (Intel Xeon).", "relaxations with a learned potential, and not DFT (110 atoms): 36 s on one shared H100.", "rev-vdW-DF2 relaxation of a slab, 4 runs (90 to 110 atoms): 360 to 747 s each on 16 vCPUs (AMD EPYC).", "rev-vdW-DF2 single point on a slab, with a search for lower electronic states, 4 runs (90 to 110 atoms): 38 to 9,352 s each on 16 vCPUs (AMD EPYC, Intel Xeon).", "r²SCAN+rVV10 single point on a slab, with a search for lower electronic states, 2 runs (90 to 110 atoms): 334 to 645 s each on 16 vCPUs (Intel Xeon).", "optB88-vdW single point on a slab, with a search for lower electronic states (90 atoms): 889 s on 16 vCPUs (AMD EPYC).", "RPBE single point on a slab, with a search for lower electronic states (90 atoms): 1,175 s on 16 vCPUs (AMD EPYC).", "rev-vdW-DF2 single point on a slab, with a search for lower electronic states, 2 runs (110 atoms): 949 to 1,161 s each on 32 vCPUs (AMD EPYC).", "rev-vdW-DF2 force constants of an adsorbate by finite differences in the DFT code, 4 runs (110 atoms): 1,172 to 2,175 s each on 16 vCPUs (AMD EPYC, Intel Xeon).", "optB88-vdW single point on a slab, with a search for lower electronic states (110 atoms): 1,835 s on 32 vCPUs (Intel Xeon).", "RPBE single point on a slab, with a search for lower electronic states (110 atoms): 1,107 s on 32 vCPUs (Intel Xeon)."]}